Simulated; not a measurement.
{"formula": "ZnGeAsP", "space_group": "R3m", "property": "plasma frequency and Fermi velocity", "method": {"name": "r²SCAN", "program": "The DFT code and BoltzTraP2 26.3.1", "known_error": "In our tests on 28 metals, its plasma frequencies missed the measured ones by 13% in the median and were mostly too high, most of all in the magnets Fe and FeSn, at 1.7 and 2.6 times the measured."}, "notes": ["BoltzTraP2 interpolated the bands from 16243 irreducible k-points. The sums over the Fermi surface are at 300 K, without spin–orbit coupling. The plasma frequency is Drude's, unscreened. All electrons are taken to have one mean free path λ, which isn't calculated. Correlations that make electrons heavier are left out."], "caution": "Some of these results are doubtful; see the notes after them.", "values": {"plasma_frequency_eV": 0.5, "rms_fermi_velocity_1e5_m_per_s": 2.6, "resistivity_times_mean_free_path_1e-16_ohm_m2": 579, "lowest_plasma_frequency_eV": 0.39, "highest_plasma_frequency_eV": 0.54, "resistivity_times_mean_free_path_along_best_axis_1e-16_ohm_m2": 498, "resistivity_times_mean_free_path_along_worst_axis_1e-16_ohm_m2": 857}, "structure": {"cell": {"a": 3.927, "c": 19.224}, "sites": [["Zn", "3a", 0, 0, 0], ["Ge", "3a", 0, 0, 0.4774], ["As", "3a", 0, 0, 0.8661], ["P", "3a", 0, 0, 0.3593]], "relaxed_in": "r²SCAN", "starting_structure": "a calculated one from the Alexandria database"}, "ground_state": {"method": "r²SCAN", "program": "dft", "energy_above_hull_meV_per_atom": 48, "magnetic_order": "none"}, "notes_on_the_results": {"notes": ["The plasma frequency is 0.54 eV in the ab plane and 0.39 along c, with a root mean square of 0.50. On their own k-mesh, these sums have 0.030 states per eV and atom at the Fermi level.", "The resistivity times λ is 498 × 10⁻¹⁶ Ω m² in the ab plane and 857 along c, with a harmonic mean of 579.", "In this method it has few carriers, whose number rests on a slight overlap of the bands, so these figures are only rough.", "The remaining notes are on the crystal's structure and ground state.", "Another structure of this formula, one from the Materials Project in space group I2_12_12_1, lies 41 meV per atom below the crystal.", "The ground state's bands, in r²SCAN, touch or overlap only slightly, and that functional can close a real gap."]}, "run_times": {"this_property": ["r²SCAN single point with band energies, 7 runs (4 atoms, 500 k-points): from 13 s (bands at 98 k-points) to 20 s (bands at 320 k-points) on 4 vCPUs (AMD EPYC), summing to 1.9 min.", "r²SCAN single point with band energies, 10 runs (4 atoms, 500 k-points): from 8 s (bands at 663 k-points) to 25 s (bands at 2,769 k-points) on 16 vCPUs (AMD EPYC), summing to 3.2 min.", "BoltzTraP2, band interpolation and Boltzmann transport, 4 runs (4 atoms, 3 bands): from 4 s (98 irreducible k-points) to 19 s (1,794 irreducible k-points) on 4 vCPUs (AMD EPYC), summing to 33 s.", "BoltzTraP2, band interpolation and Boltzmann transport, 2 runs (4 atoms, 3 bands): 2.4 min (5,538 irreducible k-points) and 24 min (16,243 irreducible k-points) on 32 vCPUs (AMD EPYC).", "Together these used 15 vCPU-hours."]}}